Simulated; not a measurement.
{"formula": "RbPbScCl6", "space_group": "P-31c", "property": "orbital make-up of the electronic states", "method": {"name": "r²SCAN+rVV10, with Löwdin's projections of the states", "program": "our DFT code", "known_error": "In our tests on 61 crystals, our DFT code and VASP agreed within 0.05 eV on a centre and 1 point on a share nine times in ten, but another choice of orbitals often changes a share by 10 to 60% of itself, and typically moves a centre by 0.1 eV, or by 0.3 for an early metal's d and 0.7 for a metal's p."}, "notes": ["Our DFT code projects the states on free atoms' orbitals, made orthogonal by Löwdin's method, and our own script averages over energy, so counts and shares are approximate.", "A shell's centre is the mean energy of the middle 80% of its filled states, over all its element's atoms, and its marks are the means around their 10% and 90% points. Its count includes its share of the bonds, so a formally empty shell has one too.", "Energies are from the valence-band top, and states are counted down to −17 eV. A shell may have gaps between its marks, so its centre is a mean and needn't be a level. Weight in a distant band can pull a mark far out, and the centre too.", "The shares of the highest filled and the lowest empty state are means over any states that are degenerate with them. Those within 0.3 eV can differ, since a flatter band nearby can outweigh that state.", "The rest of the states lies in shells that aren't named, such as most elements' outer s, or in no orbital, as between the atoms. Most metals' empty p shells aren't projected on, so their neighbours' counts and shares take in part of that weight.", "The d shell of Sc is wide enough to take in part of the neighbours' states, so its weight in the filled states can be too high.", "These states are calculated without spin–orbit coupling, which would split Pb 6p and Rb 4p.", "The remaining notes are on the crystal's structure and ground state.", "The gap of a halide in r²SCAN+rVV10 is typically 25 to 35% too narrow, by our tests.", "With spin–orbit coupling a gap in r²SCAN+rVV10 is usually too narrow, so it needn't be nearer the real one than the gap without."], "structure": {"cell": {"a": 7.131, "c": 13.092}, "sites": [["Rb", "2b", 0, 0, 0], ["Pb", "2c", "1/3", "2/3", 0.25], ["Sc", "2d", "2/3", "1/3", 0.25], ["Cl", "12i", 0.0404, 0.3928, 0.6383]], "relaxed_in": "r²SCAN+rVV10", "starting_structure": "a calculated one from the Alexandria database"}, "values": {"filled_shells": {"Rb 4p": {"electrons_per_atom": 6.0, "centre_eV": -8.67, "lower_mark_eV": -8.7, "upper_mark_eV": -8.7}, "Pb 6s": {"electrons_per_atom": 2.0, "centre_eV": -5.55, "lower_mark_eV": -7.2, "upper_mark_eV": 0.0}, "Pb 6p": {"electrons_per_atom": 1.2, "centre_eV": null, "lower_mark_eV": null, "upper_mark_eV": -1.4}, "Sc 3d": {"electrons_per_atom": 1.5, "centre_eV": null, "lower_mark_eV": null, "upper_mark_eV": -1.4}, "Cl 3p": {"electrons_per_atom": 5.5, "centre_eV": -1.64, "lower_mark_eV": -2.8, "upper_mark_eV": -0.7}}, "shares_within_0.3_eV_of_the_valence_band_top_percent": {"Cl 3p": 78, "Pb 6s": 19, "Sc 3d": 2, "the rest": 1}, "shares_within_0.3_eV_of_the_conduction_band_bottom_percent": {"Sc 3d": 86, "Cl 3p": 8, "Pb 6p": 3, "the rest": 3}, "shares_of_the_highest_filled_state_percent": {"Cl 3p": 78, "Pb 6s": 19, "Sc 3d": 2, "the rest": 1}, "shares_of_the_lowest_empty_state_percent": {"Sc 3d": 86, "Cl 3p": 6, "Pb 6p": 4, "the rest": 4}}, "ground_state": {"method": "r²SCAN+rVV10", "program": "our DFT code", "energy_above_hull_meV_per_atom": 46, "magnetic_order": "none"}, "notes_on_the_results": {"notes": ["Part of Pb 6p lies far down, among the s bands, which pull its lower mark down to −13.9 eV, and can pull its centre too, which comes out at −4.19 eV, so neither is given as a value.", "Part of Sc 3d lies far down, among the s bands, which pull its lower mark down to −10.9 eV, and can pull its centre too, which comes out at −2.73 eV, so neither is given as a value.", "The highest energy at which Rb 4p holds most of the states is −8.65 eV, and the next band begins 2.10 eV above that."]}, "run_times": {"this_property": ["Our DFT code, r²SCAN+rVV10 single point with density of states (18 atoms, 48 k-points, 405-point k-mesh for the density of states): 44 s on 16 vCPUs (Intel Xeon)."]}}